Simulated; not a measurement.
{"formula": "SrCuMnS3", "space_group": "P2_1/m", "property": "Bader charges", "method": {"name": "r²SCAN, with Bader's analysis of the density", "program": "our DFT code", "known_error": "In our tests on over 100 crystals, our DFT code's and VASP's mean charges of an element differed by 0.01 e in the median, and by about 0.3 e at most, in perchlorates, where our DFT code's match a calculation with all the electrons."}, "notes": ["Sites are numbered by element in the order of the structure's list, and are given only where an element's atoms differ by 0.05 e or more.", "A Bader charge is not an oxidation state: in a salt it's usually smaller, and in an alloy it also counts how the atoms share the space.", "Our own script averages the atoms' charges, and gives any maximum of the density on a bond between two like atoms of a non-metal or metalloid to those atoms.", "Electrons between the atoms, as in an electride, count as an atom's unless the density has a maximum there.", "The remaining notes are on the crystal's structure and ground state.", "Without a U, r²SCAN can turn an insulating sulfide or selenide with moments into a metal, as r²SCAN did GaV₄S₈ in our tests, though most such metals had no gap in HSE06 either.", "r²SCAN can give a metal moments that are too large, or that the real one lacks, and can choose the wrong order."], "caution": "The crystal's structure or ground state is in some doubt; see the notes after the results.", "structure": {"cell": {"a": 3.826, "b": 9.414, "c": 6.635, "beta": 105.19}, "sites": [["Sr", "2e", 0.2686, 0.25, 0.5027], ["Cu", "2e", 0.543, 0.25, 0.065], ["Mn", "2a", 0, 0, 0], ["S", "2e", 0.9489, 0.25, 0.8685], ["S", "4f", 0.342, 0.5497, 0.7364]], "relaxed_in": "r²SCAN", "starting_structure": "a calculated one from the Alexandria database"}, "values": {"mean_charges_e": {"Sr": 1.54, "Cu": 0.51, "Mn": 1.32, "S": -1.12}, "charges_of_unlike_sites_e": {"S1": -1.07, "S2": -1.15}, "mean_basin_volumes_Å3": {"Sr": 18.1, "Cu": 11.8, "Mn": 10.8, "S": 24.9}}, "ground_state": {"method": "r²SCAN", "program": "our DFT code", "energy_above_hull_meV_per_atom": 59, "magnetic_order": "ferromagnetic", "kind_of_order_is_decided_in_this_method": false}, "notes_on_the_results": {"notes": ["The remaining notes are on the crystal's structure and ground state.", "The magnetic order is undecided, since the lowest states are too close to rank with confidence."]}, "run_times": {"this_property": ["Our DFT code, r²SCAN single point with Bader charges (12 atoms, 512 k-points, spin-polarised): 85 s on 16 vCPUs (Intel Xeon)."]}}